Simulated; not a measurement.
{"formula": "Ba2CaWN4", "space_group": "Fddd", "property": "dielectric response", "method": {"name": "r²SCAN perturbation theory, at 0 K", "program": "dft", "known_error": "In our tests against measurements, in r²SCAN, electronic permittivities over 5, in transition metals' compounds, were typically 16% too high (12 crystals), and static ones from 20 to 40 were 16% off (20, mostly measured at room temperature)."}, "notes": ["The indices and the reflectance, at normal incidence, hold well below the gap and above the vibrations, and the polarisability is by Clausius and Mossotti's relation. A single permittivity is a mean over directions, and the single index and the reflectance follow from the mean electronic permittivity. The principal indices are listed lowest first, and the birefringence is their spread.", "Tensors have x along a and y in the plane of a and b, and a Born tensor is that of the atom at its site's listed position, with a row for each direction of the field. An element's sites are numbered in the structure's order.", "The listed frequencies are harmonic, at Γ and transverse, with each degenerate set given once. Stability away from Γ wasn't calculated.", "The values leave out spin–orbit coupling.", "The remaining notes are on the crystal's structure and ground state.", "A real form can lie above another if it is made at high pressure or temperature. DFT can also misrank two forms, as r²SCAN puts rutile above anatase, and hcp Co above bcc.", "The gap in r²SCAN is typically 20 to 30% too narrow, by our tests."], "structure": {"origin_choice": 2, "cell": {"a": 10.842, "b": 11.998, "c": 17.967}, "sites": [["Ba", "16e", 0.3049, 0.125, 0.125], ["Ba", "16g", 0.125, 0.125, 0.5133], ["Ca", "16g", 0.125, 0.125, 0.2859], ["W", "16f", 0.125, 0.3825, 0.125], ["N", "32h", 0.0147, 0.0261, 0.3828], ["N", "32h", 0.1163, 0.2919, 0.2093]], "relaxed_in": "r²SCAN", "starting_structure": "a measured one from the Crystallography Open Database"}, "values": {"static_permittivity": 23.8, "electronic_permittivity": 5.6, "ionic_permittivity": 18.2, "refractive_index": 2.37, "principal_refractive_indices": [2.331, 2.363, 2.406], "birefringence": 0.075, "reflectance_below_the_gap": 0.165, "electronic_polarisability_Å3_per_formula_unit": 21.1, "static_permittivity_tensor": [[34.6, 0, 0], [0, 17.4, 0], [0, 0, 19.4]], "electronic_permittivity_tensor": [[5.59, 0, 0], [0, 5.79, 0], [0, 0, 5.44]], "born_charges_e": [{"site": "Ba1", "mean": 3.07, "tensor": [[3.48, 0, 0], [0, 3.54, -0.05], [0, -0.34, 2.18]]}, {"site": "Ba2", "mean": 2.6, "tensor": [[2.37, 0.2, 0], [0.14, 2.31, 0], [0, 0, 3.12]]}, {"site": "Ca", "mean": 2.36, "tensor": [[2.41, 0.24, 0], [0.01, 2.33, 0], [0, 0, 2.34]]}, {"site": "W", "mean": 2.79, "tensor": [[2.66, 0, 0.17], [0, 2.99, 0], [0.01, 0, 2.71]]}, {"site": "N1", "mean": -2.8, "tensor": [[-3.65, 1.19, -0.14], [1.6, -2.88, 0.1], [-0.08, 0.21, -1.88]]}, {"site": "N2", "mean": -2.6, "tensor": [[-1.8, -0.06, -0.07], [-0.09, -2.7, 1.32], [0.11, 1.31, -3.3]]}], "infrared_active_frequencies_cm-1": [53, 58, 71, 74, 78, 83, 87, 90, 96, 102, 108, 114, 120, 147, 168, 170, 192, 201, 207, 244, 276, 284, 332, 338, 343, 347, 373, 379, 398, 710, 710, 725, 757, 758, 906], "permittivity_that_each_adds": [0.0, 6.24, 0.89, 0.01, 0.28, 0.09, 0.63, 0.75, 0.0, 0.92, 1.47, 0.9, 2.92, 0.08, 0.02, 0.0, 0.23, 0.08, 0.06, 0.04, 0.1, 0.16, 0.06, 0.1, 0.16, 0.41, 0.0, 0.07, 0.31, 0.03, 0.54, 0.17, 0.31, 0.21, 0.0], "other_optical_frequencies_cm-1": [49, 55, 60, 69, 70, 72, 76, 81, 84, 89, 90, 92, 95, 98, 108, 109, 110, 121, 123, 129, 133, 139, 143, 161, 164, 181, 216, 222, 223, 228, 250, 260, 261, 269, 277, 337, 344, 360, 361, 362, 373, 378, 380, 386, 386, 418, 433, 444, 722, 730, 744, 745, 762, 773, 799, 907, 909, 910], "highest_polar_longitudinal_frequency_cm-1": 906}, "ground_state": {"method": "r²SCAN", "program": "dft", "energy_above_hull_meV_per_atom": 12, "magnetic_order": "none"}, "notes_on_the_results": {"notes": ["Of the 18.2 that the ions add to the mean permittivity, 6.24 comes from the vibration at 58 cm⁻¹ (kinetic energy 42% N, 32% Ba and 24% W), 2.92 from that at 120 cm⁻¹ (50% Ba, 33% W and 16% N) and 1.47 from that at 108 cm⁻¹ (76% Ba, 13% W and 10% N). The polar vibrations' mean frequency, weighted by what each adds and taken over inverse squares, is 81 cm⁻¹.", "The lowest optical vibration's kinetic energy is 87% Ba and 11% Ca, and the highest one's 100% N.", "The structure's symmetry forbids piezoelectricity.", "The remaining notes are on the crystal's structure and ground state.", "The crystal lies 12 meV per atom above another structure of this formula, one built by analogy with a form of Ba₂CaMoN₄, in space group Pbca."]}, "run_times": {"this_property": ["r²SCAN DFPT Γ-point phonons, permittivity and Born charges with their ground state (32 atoms, 32 k-points, further k-points of its own for the field's response): 2.7 min on 16 vCPUs (AMD EPYC).", "r²SCAN DFPT Γ-point phonons with their ground state (32 atoms, 96 k-points): 4.8 min on 16 vCPUs (AMD EPYC).", "Together these used 2.0 vCPU-hours."]}}